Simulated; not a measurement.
{"formula": "Fe3OF5", "space_group": "P1", "property": "electric field gradients and quadrupole couplings", "method": {"name": "r²SCAN+U (U = 2.5 eV on Fe)", "program": "dft", "known_error": "In our tests on 74 crystals, none a known magnet or with a U, 83 quadrupole couplings lay typically 10% from the measured ones, but small ones can be far off, and in four salts with nearly degenerate d orbitals Fe's Mössbauer splittings were mostly 1.6 to 3 times too large."}, "notes": ["The gradients are for atoms at rest. Vzz is the tensor's principal value of largest size. A coupling is the size of eQVzz/h, for the isotope's tabulated quadrupole moment Q (Stone, IAEA, INDC(NDS)-0833, 2021). A site's number counts its element's sites in the structure's order.", "The gradients are those of the magnetic state, whose order, uneven filling of the orbitals or slight distortion can give a site a gradient or an asymmetry that the structure's symmetry forbids. Where it makes a site's atoms differ, the largest is given. An NQR line leaves out the hyperfine field of that order, which would split it.", "The remaining notes are on the crystal's structure and ground state.", "In our tests on five chlorides and bromides, the gap in r²SCAN with a U was up to 1.5 eV too narrow. We have tested no fluoride, whose gap may be several eV too narrow.", "r²SCAN+U can choose the wrong magnetic order, or give one to a crystal that really has none."], "caution": "Some of these results are doubtful; see the notes after them.", "structure": {"cell": {"a": 4.697, "b": 5.684, "c": 7.961, "alpha": 91.7, "beta": 90.36, "gamma": 90.05}, "sites": [["Fe", "1a", 0, 0, 0], ["Fe", "1a", 0.0093, 0.6822, 0.6903], ["Fe", "1a", 0.4446, 0.5207, 0.0205], ["Fe", "1a", 0.4815, 0.8362, 0.3348], ["Fe", "1a", 0.4958, 0.1898, 0.665], ["Fe", "1a", 0.9914, 0.3646, 0.3259], ["O", "1a", 0.2008, 0.7075, 0.8915], ["O", "1a", 0.2903, 0.5424, 0.2316], ["F", "1a", 0.1818, 0.0434, 0.2363], ["F", "1a", 0.1816, 0.3962, 0.5835], ["F", "1a", 0.2754, 0.8891, 0.5708], ["F", "1a", 0.2944, 0.2201, 0.9048], ["F", "1a", 0.6881, 0.1575, 0.4308], ["F", "1a", 0.6919, 0.8, 0.0929], ["F", "1a", 0.6956, 0.4874, 0.775], ["F", "1a", 0.7748, 0.3083, 0.0873], ["F", "1a", 0.7914, 0.6632, 0.4623], ["F", "1a", 0.7918, 0.9746, 0.7558]], "relaxed_in": "r²SCAN+U (U = 2.5 eV on Fe)", "starting_structure": "a calculated one from the Alexandria database"}, "values": {"sites": {"Fe1": {"Vzz_1e21_V_per_m2": 18.3, "asymmetry": 0.36}, "Fe2": {"Vzz_1e21_V_per_m2": -8.49, "asymmetry": 0.51}, "Fe3": {"Vzz_1e21_V_per_m2": 9.21, "asymmetry": 0.73}, "Fe4": {"Vzz_1e21_V_per_m2": 17.8, "asymmetry": 0.48}, "Fe5": {"Vzz_1e21_V_per_m2": 17.9, "asymmetry": 0.21}, "Fe6": {"Vzz_1e21_V_per_m2": 10.6, "asymmetry": 0.49}, "O1": {"Vzz_1e21_V_per_m2": -4.14, "asymmetry": 0.96, "Vzz_axis": "at 88° to its shortest bond (to Fe)", "isotope": "17O", "quadrupole_coupling_size_MHz": 2.57, "highest_NQR_line_MHz": 0.683}, "O2": {"Vzz_1e21_V_per_m2": -4.28, "asymmetry": 0.5, "Vzz_axis": "at 90° to its shortest bond (to Fe)", "isotope": "17O", "quadrupole_coupling_size_MHz": 2.65, "highest_NQR_line_MHz": 0.76}, "F1": {"Vzz_1e21_V_per_m2": -6.21, "asymmetry": 0.58}, "F2": {"Vzz_1e21_V_per_m2": -6.69, "asymmetry": 0.83}, "F3": {"Vzz_1e21_V_per_m2": -6.82, "asymmetry": 0.9}, "F4": {"Vzz_1e21_V_per_m2": -7.33, "asymmetry": 0.3}, "F5": {"Vzz_1e21_V_per_m2": -6.48, "asymmetry": 0.6}, "F6": {"Vzz_1e21_V_per_m2": -6.85, "asymmetry": 0.79}, "F7": {"Vzz_1e21_V_per_m2": -7.19, "asymmetry": 0.86}, "F8": {"Vzz_1e21_V_per_m2": -6.59, "asymmetry": 0.93}, "F9": {"Vzz_1e21_V_per_m2": -6.85, "asymmetry": 0.76}, "F10": {"Vzz_1e21_V_per_m2": -6.86, "asymmetry": 0.98}}}, "ground_state": {"method": "r²SCAN+U", "program": "dft", "energy_above_hull_meV_per_atom": 37, "magnetic_order": "ferrimagnetic"}, "notes_on_the_results": {"notes": ["By Löwdin's projections, O1's p orbital along the axis of Vzz holds 1.79 electrons, and the two across it 1.69 each on average; O2's p orbital along the axis of Vzz holds 1.81 electrons, and the two across it 1.70 each on average. These counts move charge from anions to cations, so they compare only between sites with like neighbours, and to about 0.03 electron. In our tests an imbalance of under 0.2 electron followed the gradient poorly.", "Where the asymmetry is near 1, Vzz's sign and axis say little.", "The remaining notes are on the crystal's structure and ground state.", "Another structure of this formula, one from the Materials Project in space group C2/m, lies 23 meV per atom below the crystal.", "The electrons with a U may settle in several states, and this is the lowest that a search found in this cell."]}, "run_times": {"this_property": ["r²SCAN+U single point with electric field gradients (18 atoms, 196 k-points, spin-polarised): 2.5 min on 16 vCPUs (Intel Xeon).", "r²SCAN+U single point (18 atoms, 196 k-points, spin-polarised): 3.3 min on 16 vCPUs (Intel Xeon).", "Together these used 94 vCPU-minutes."]}}